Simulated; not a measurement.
{"formula": "Na3TlO2", "space_group": "Pnma", "property": "dielectric response", "method": {"name": "r²SCAN perturbation theory, at 0 K", "program": "dft", "known_error": "In our tests against measurements, in r²SCAN, electronic permittivities of main-group and closed-shell compounds were typically 4% too high (65 crystals), and static ones under 20 were 4% off (85, mostly measured at room temperature)."}, "notes": ["The indices and the reflectance, at normal incidence, hold well below the gap and above the vibrations, and the polarisability is by Clausius and Mossotti's relation. A single permittivity is a mean over directions, and the single index and the reflectance follow from the mean electronic permittivity. The principal indices are listed lowest first, and the birefringence is their spread.", "Tensors have x along a and y in the plane of a and b, and a Born tensor is that of the atom at its site's listed position, with a row for each direction of the field. An element's sites are numbered in the structure's order.", "The listed frequencies are harmonic, at Γ and transverse, with each degenerate set given once. Stability away from Γ wasn't calculated.", "The values leave out spin–orbit coupling.", "The remaining notes are on the crystal's structure and ground state.", "The gap in r²SCAN is typically 20 to 30% too narrow, by our tests."], "values": {"static_permittivity": 11.2, "electronic_permittivity": 4.48, "ionic_permittivity": 6.69, "refractive_index": 2.12, "principal_refractive_indices": [2.087, 2.102, 2.158], "birefringence": 0.071, "reflectance_below_the_gap": 0.128, "electronic_polarisability_Å3_per_formula_unit": 13.1, "static_permittivity_tensor": [[11.2, 0, 0], [0, 13.6, 0], [0, 0, 8.66]], "electronic_permittivity_tensor": [[4.42, 0, 0], [0, 4.66, 0], [0, 0, 4.36]], "born_charges_e": [{"site": "Na1", "mean": 1.07, "tensor": [[1.0, 0, -0.04], [0, 1.17, 0], [-0.19, 0, 1.02]]}, {"site": "Na2", "mean": 1.02, "tensor": [[1.08, 0.24, 0.05], [0.12, 0.99, 0.05], [-0.11, 0.08, 1.0]]}, {"site": "Tl", "mean": 1.45, "tensor": [[1.57, 0, 0.08], [0, 1.67, 0], [0.07, 0, 1.11]]}, {"site": "O1", "mean": -2.34, "tensor": [[-1.86, 0.9, -0.83], [1.22, -3.09, 1.5], [-0.35, 0.63, -2.07]]}, {"site": "O2", "mean": -2.22, "tensor": [[-2.87, 0, -0.89], [0, -1.73, 0], [-0.43, 0, -2.07]]}], "infrared_active_frequencies_cm-1": [58, 67, 99, 115, 134, 144, 153, 156, 160, 179, 195, 197, 201, 208, 219, 250, 284, 287, 290, 299, 302, 331, 333, 334, 338, 348, 358, 378, 437, 451], "permittivity_that_each_adds": [0.22, 0.02, 0.17, 0.12, 0.38, 0.25, 0.0, 0.25, 0.0, 0.09, 0.23, 0.03, 0.58, 0.02, 0.13, 0.0, 1.41, 0.66, 0.05, 0.47, 0.0, 0.38, 0.71, 0.0, 0.0, 0.15, 0.14, 0.11, 0.0, 0.09], "other_optical_frequencies_cm-1": [52, 64, 73, 77, 87, 95, 100, 106, 113, 116, 116, 123, 128, 157, 166, 170, 184, 187, 197, 198, 203, 204, 205, 223, 224, 230, 237, 260, 274, 282, 295, 299, 305, 306, 307, 307, 340, 359, 451], "highest_polar_longitudinal_frequency_cm-1": 482}, "structure": {"cell": {"a": 11.419, "b": 6.68, "c": 5.347}, "sites": [["Na", "4c", 0.0769, 0.25, 0.2528], ["Na", "8d", 0.1662, -0.0019, 0.7522], ["Tl", "4c", 0.4093, 0.25, 0.7401], ["O", "4a", 0, 0, 0], ["O", "4c", 0.2427, 0.25, 0.4916]], "relaxed_in": "r²SCAN", "starting_structure": "a measured one from the Crystallography Open Database"}, "ground_state": {"method": "r²SCAN", "program": "dft", "energy_above_hull_meV_per_atom": 0, "magnetic_order": "none"}, "notes_on_the_results": {"notes": ["Of the 6.69 that the ions add to the mean permittivity, 1.41 comes from the vibration at 284 cm⁻¹ (kinetic energy 74% O and 25% Na), 0.71 from that at 333 cm⁻¹ (68% O and 31% Na) and 0.66 from that at 287 cm⁻¹ (77% O and 22% Na). The lowest vibration that adds 0.1 or more is at 58 cm⁻¹ (78% Tl and 15% Na), and adds 0.22. The polar vibrations' mean frequency, weighted by what each adds and taken over inverse squares, is 177 cm⁻¹.", "The lowest optical vibration's kinetic energy is 89% Tl, and the highest one's 87% O and 12% Na.", "The structure's symmetry forbids piezoelectricity."]}, "run_times": {"this_property": ["r²SCAN DFPT Γ-point phonons, permittivity and Born charges with their ground state (24 atoms, 40 k-points, further k-points of its own for the field's response): 1.8 min on 16 vCPUs (Intel Xeon)."]}}